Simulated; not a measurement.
{"formula": "Mg14ZnNiO16", "space_group": "P4/mmm", "property": "electronic permittivity and Born charges", "method": {"name": "HSE06 perturbation theory, with the ions held, on the structure from r²SCAN+U (U = 2.4 eV on Ni), in its magnetic order and averaged over that order's domains", "program": "dft", "known_error": "In our tests of HSE06 on 15 magnetic insulators, beside four in which it gave no value or didn't finish, the electronic permittivity was typically 6% from the measured one, and no crystal's mean error was much over 10%, except in two compounds of Eu, whose values were 20 and 51% too high."}, "notes": ["The indices and the reflectance, at normal incidence, hold well below the gap and above the vibrations, and the polarisability is by Clausius and Mossotti's relation. A single permittivity is a mean over directions, and the single index and the reflectance follow from the mean electronic permittivity. The principal indices are listed lowest first, and the birefringence is their spread.", "Tensors have x along a and y in the plane of a and b, and a Born tensor is that of the atom at its site's listed position, with a row for each direction of the field. An element's sites are numbered in the structure's order.", "The structure's stability wasn't tested in HSE06.", "The remaining notes are on the crystal's structure and ground state.", "In our tests on oxides of divalent Mn or Ni, the gap in r²SCAN with a U was mostly too narrow, by up to 1.8 eV.", "r²SCAN+U can choose the wrong magnetic order, or give one to a crystal that really has none."], "structure": {"cell": {"a": 8.413, "c": 4.208}, "sites": [["Mg", "2e", 0, 0.5, 0.5], ["Mg", "4k", 0.2505, 0.2505, 0.5], ["Mg", "4l", 0.2501, 0, 0], ["Mg", "4n", 0.251, 0.5, 0], ["Zn", "1b", 0, 0, 0.5], ["Ni", "1d", 0.5, 0.5, 0.5], ["O", "1a", 0, 0, 0], ["O", "1c", 0.5, 0.5, 0], ["O", "2f", 0, 0.5, 0], ["O", "4j", 0.25, 0.25, 0], ["O", "4m", 0.2532, 0, 0.5], ["O", "4o", 0.2492, 0.5, 0.5]], "relaxed_in": "r²SCAN+U (U = 2.4 eV on Ni)", "starting_structure": "a calculated one from the Materials Project"}, "values": {"electronic_permittivity": 3.17, "refractive_index": 1.78, "principal_refractive_indices": [1.774, 1.774, 1.79], "birefringence": 0.015, "reflectance_below_the_gap": 0.079, "electronic_polarisability_Å3_per_formula_unit": 29.8, "electronic_permittivity_tensor": [[3.15, 0, 0], [0, 3.15, 0], [0, 0, 3.2]], "born_charges_e": [{"site": "Mg1", "mean": 2.09, "tensor": [[2.18, 0, 0], [0, 2.11, 0], [0, 0, 1.99]]}, {"site": "Mg2", "mean": 2.0, "tensor": [[2.01, 0.14, 0], [0.14, 2.01, 0], [0, 0, 1.99]]}, {"site": "Mg3", "mean": 2.0}, {"site": "Mg4", "mean": 2.0, "tensor": [[2.01, 0, 0], [0, 1.99, 0], [0, 0, 2.01]]}, {"site": "Zn", "mean": 2.25, "tensor": [[2.2, 0, 0], [0, 2.2, 0], [0, 0, 2.36]]}, {"site": "Ni", "mean": 1.89, "tensor": [[1.82, 0, 0], [0, 1.82, 0], [0, 0, 2.03]]}, {"site": "O1", "mean": -2.08, "tensor": [[-1.9, 0, 0], [0, -1.9, 0], [0, 0, -2.45]]}, {"site": "O2", "mean": -1.99, "tensor": [[-1.71, 0, 0], [0, -1.71, 0], [0, 0, -2.54]]}, {"site": "O3", "mean": -2.05, "tensor": [[-2.08, 0, 0], [0, -2.05, 0], [0, 0, -2.0]]}, {"site": "O4", "mean": -1.98, "tensor": [[-1.98, -0.05, 0], [-0.05, -1.98, 0], [0, 0, -1.98]]}, {"site": "O5", "mean": -2.06, "tensor": [[-2.22, 0, 0], [0, -1.99, 0], [0, 0, -1.98]]}, {"site": "O6", "mean": -2.01, "tensor": [[-2.25, 0, 0], [0, -1.88, 0], [0, 0, -1.89]]}]}, "ground_state": {"method": "r²SCAN+U", "program": "dft", "energy_above_hull_meV_per_atom": 7, "magnetic_order": "antiferromagnetic"}, "run_times": {"this_property": ["HSE06 single point (64 atoms, 6 k-points, spin-polarised): 86 s on 16 vCPUs (Intel Xeon).", "HSE06 DFPT permittivity and Born charges with their ground state (64 atoms, 6 k-points, further k-points of its own for the field's response, spin-polarised): 20 min on 32 vCPUs (Intel Xeon).", "Together these used 11 vCPU-hours."]}}